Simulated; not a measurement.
{"formula": "CePtSn", "space_group": "Pnma", "property": "Mössbauer parameters", "of": {"nucleus": "119Sn"}, "method": {"name": "r²SCAN", "program": "dft", "known_error": "In our tests its isomer shifts missed 27 measured ones by 0.12 mm/s on average, and its splittings were typically a quarter off, and too large for tin(II)."}, "notes": ["The parameters are for atoms at rest. Velocities are for the γ ray of 23.87 keV. The splitting has the sign of eQVzz, for the excited level's tabulated quadrupole moment Q of −132 mb (Stone, IAEA, INDC(NDS)-0833, 2021).", "The hyperfine field rests on the calculated magnetic order, leaves out its orbital and dipolar parts, and isn't given as a value. At Sb in Pd₂MnSb it was 15% too large (Phys. Rev. C 13, OSTI 7362589).", "The isomer shift is against CaSnO₃ or SnO₂, from the density at the nucleus by a straight line that is fitted to the measured shifts of 27 sites. How well it ranks similar crystals hasn't been tested.", "Spin–orbit coupling is left out, which can move the gradients at and beside Ce, Pt and Sn. In our tests it moved some heavy elements' by next to nothing, and Bi's in Bi₂Se₃ by over half.", "The gradients are those of the magnetic state, whose order, uneven filling of the orbitals or slight distortion can give a site a gradient or an asymmetry that the structure's symmetry forbids.", "The remaining notes are on the crystal's structure and ground state.", "r²SCAN leaves the 4f electron of trivalent Ce at the Fermi level, which can make an insulator a metal. A partly filled 4f shell has several states in r²SCAN, and a calculation can end in one that is up to 0.1 eV per atom above the lowest.", "r²SCAN can give a metal moments that are too large, or that the real one lacks, and can choose the wrong order."], "caution": "The crystal's structure or ground state is in some doubt; see the notes after the results.", "values": {"sites": {"Sn": {"isomer_shift_mm_per_s": 1.73, "quadrupole_splitting_mm_per_s": -0.73, "Vzz_1e21_V_per_m2": 8.75, "asymmetry": 0.15, "Vzz_axis": "at 86° to its shortest bond (to Pt)", "contact_hyperfine_field_T": null}}}, "structure": {"cell": {"a": 7.489, "b": 4.658, "c": 8.039}, "sites": [["Ce", "4c", 0.0131, 0.25, 0.1977], ["Pt", "4c", 0.2861, 0.25, 0.9112], ["Sn", "4c", 0.1764, 0.25, 0.5842]], "relaxed_in": "r²SCAN", "starting_structure": "a measured one from the Crystallography Open Database"}, "ground_state": {"method": "r²SCAN", "program": "dft", "energy_above_hull_meV_per_atom": 0, "magnetic_order": "antiferromagnetic", "kind_of_order_is_decided_in_this_method": false}, "notes_on_the_results": {"notes": ["At Sn the calculation gives a contact hyperfine field of size 1.7 T.", "By Löwdin's projections, Sn's valence shell holds 1.37 s and 2.96 p electrons, of which the p orbital along the axis of Vzz holds 0.95 electrons, and the two across it 1.01 each on average. These counts move charge from anions to cations, so they compare only between sites with like neighbours, and to about 0.03 electron. In our tests an imbalance of under 0.2 electron followed the gradient poorly. In a few test crystals an s electron was worth about +3.6 mm/s of shift, and a p electron −0.4.", "The remaining notes are on the crystal's structure and ground state.", "The crystal's relaxation began in space group Pna2_1 with 12 atoms in the primitive cell, and ended within 0.03 Å of the higher symmetry of space group Pnma.", "The magnetic order is undecided, since the lowest states are too close to rank with confidence."]}, "run_times": {"this_property": ["r²SCAN single point with electric field gradients, 2 runs (24 atoms, spin-polarised): 4.1 min (160 k-points) and 8.3 min (360 k-points) on 16 vCPUs (AMD EPYC).", "r²SCAN single point (24 atoms, 192 k-points, spin-polarised): 6.5 min on 16 vCPUs (AMD EPYC).", "Together these used 5.0 vCPU-hours."]}}